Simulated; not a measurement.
{"formula": "NiRhCuSn", "space_group": "F-43m", "property": "band gap", "method": {"name": "HSE06, without phonons or spin–orbit coupling", "program": "dft", "known_error": "In our tests HSE06 closed several narrow gaps, of up to 0.3 eV, and an optical one of 0.75 eV. A zero can also be false where the real crystal has a lower symmetry."}, "caution": "The crystal's structure or ground state is in some doubt; see the notes after the results.", "structure": {"cell": {"a": 6.056}, "sites": [["Ni", "4a", 0, 0, 0], ["Rh", "4b", 0.5, 0.5, 0.5], ["Cu", "4c", 0.25, 0.25, 0.25], ["Sn", "4d", 0.75, 0.75, 0.75]], "relaxed_in": "r²SCAN", "starting_structure": "a calculated one from the Alexandria database"}, "values": {"band_gap_eV": 0.0}, "ground_state": {"method": "r²SCAN", "program": "dft", "energy_above_hull_meV_per_atom": 52, "band_gap_eV": 0.0, "band_gap_with_spin_orbit_eV": 0.0, "magnetic_order": "ferromagnetic", "kind_of_order_is_decided_in_this_method": false}, "notes_on_the_results": {"notes": ["Neither spin has a gap at the Fermi level in HSE06.", "The remaining notes are on the crystal's structure and ground state.", "The magnetic order is undecided, since the lowest states are too close to rank with confidence. DFT often gives a metal weak moments that the real one lacks, so this one's may not be real."]}, "run_times": {"this_property": ["HSE06 single point with band energies (4 atoms, 7×7×7 k-mesh, bands at 6 k-points, spin-polarised): 34 s on 16 vCPUs (AMD EPYC)."]}}